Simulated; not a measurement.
{"formula": "Cs2NaFeCl6", "space_group": "Fm-3m", "property": "magnetocrystalline anisotropy and orbital moments", "method": {"name": "r²SCAN with spin–orbit coupling, in the projected form, by second variation", "program": "dft", "known_error": "On insulators with first-row d³ or high-spin d⁵ ions in our tests, it missed the measured anisotropy by up to 0.35 meV per magnetic atom. On eight of those in the DFT code, second variation missed by up to 0.13 meV, which was half of that crystal's measured value, and gave the wrong sign for one with a tiny anisotropy. r²SCAN has no unique form for spins that can tilt. On 60 random magnets with small cells, in the DFT code but with older PAW data and coarser k-meshes, the spin–orbit part in its multicollinear form, which we trust less, differed from the projected form's by a median of 21%, and had the other sign for 6. In the projected form, second variation came within 10% of self-consistent runs for 56 of the 58 of those that had both."}, "notes": ["The anisotropy is for 0 K, and includes the dipolar energy. We haven't tested the orbital moments against measurements.", "The remaining notes are on the crystal's structure and ground state.", "In our tests on five chlorides and bromides, the gap in r²SCAN with a U was up to 1.5 eV too narrow.", "r²SCAN+U+rVV10 can choose the wrong magnetic order, or give one to a crystal that really has none."], "caution": "Some of these results are doubtful; see the notes after them.", "values": {"anisotropy_constant_MJ_per_m3": -0.012, "anisotropy_energy_meV_per_magnetic_atom": -0.02, "easy_plane_at_right_angles_to": "c", "direction_is_clear_of_the_known_error": false, "orbital_moments_μB": {"spins along c": {"Fe": 0.029, "Cl": 0.003}, "spins along a": {"Fe": 0.029, "Cl": 0.003}}}, "structure": {"cell": {"a": 10.265}, "sites": [["Cs", "8c", 0.25, 0.25, 0.25], ["Na", "4a", 0, 0, 0], ["Fe", "4b", 0.5, 0.5, 0.5], ["Cl", "24e", 0.2664, 0, 0]], "relaxed_in": "r²SCAN+U+rVV10 (U = 2.5 eV on Fe)", "starting_structure": "a measured one from the Crystallography Open Database"}, "ground_state": {"method": "r²SCAN+U+rVV10", "program": "dft", "energy_above_hull_meV_per_atom": 0, "magnetic_order": "antiferromagnetic"}, "notes_on_the_results": {"notes": ["In the calculated order, spins are opposed in 2/3 of the Fe–Fe pairs at 7.26 Å and in none at 10.27 Å. The real crystal's pattern can be another.", "Spin–orbit coupling is added to the collinear state by second variation. In r²SCAN the spin moments within atomic spheres are Fe ±4.01, Cl ±0.11 μB. This calculation leaves out the U, so its moments and gap differ from the ground state's. Without spin–orbit coupling, and on a rough k-mesh, the gap is about 1.7 eV.", "The spins come out lying in the plane at right angles to c. Along c they cost 0.0195 meV per magnetic atom more, so K = −0.0116 MJ/m³. K is less than semilocal functionals usually miss by in an insulator, so which direction is easier isn't settled. The order has less symmetry than the crystal, and this is for the domain whose spins are reversed by the shortest step along [011] and kept by that along [110].", "In meV per magnetic atom, the energy along a less that along c is made of −0.0029 from spin–orbit coupling in second variation and −0.0166 from the dipolar fields between the atoms (without a sample's shape). Half the change in each element's spin–orbit energy is Cs +0.0006, Na −0.0001, Fe −0.0041, Cl +0.0008. That splits what two elements cause together equally between them, and would add up to the first part if second order were exact.", "Orbital moments are means over a site's atoms, projected on orthogonalised (Löwdin) atomic orbitals, in second variation, and positive where parallel to the atom's spin.", "The dipolar part is summed over the spin density of the run without spin–orbit coupling. It leaves out each atom's field on itself, taking an atom to be all the points that lie nearest to it. With touching spheres as the atoms, it would be −0.0167 meV per magnetic atom, in place of −0.0166.", "In its projected form, r²SCAN sees the spin density only along the direction that is being tested, so a tilt of the spins away from that direction has no exchange field.", "The finest k-mesh has 256 points, with a smearing of 0.05 eV. The directions are compared by their free energies at that smearing. The PAW data and the cutoff, of 561 eV, are the defaults of the DFT code."]}, "run_times": {"this_property": ["r²SCAN single point (20 atoms, 32 k-points, spin-polarised): 9 s on 8 vCPUs (Intel Xeon).", "NumPy and SciPy, dipolar sum over the spin density: 9 s on 8 vCPUs (Intel Xeon).", "r²SCAN single point with force-theorem magnetic anisotropy, continued from the converged state, 2 runs (20 atoms, 32 k-points, spin-polarised): 35 s and 78 s (256-point k-mesh for the non-self-consistent bands) on 8 vCPUs (Intel Xeon).", "Together these used 17 vCPU-minutes."]}}